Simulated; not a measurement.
{"formula": "Pd9Cu2Ag", "space_group": "P4/mmm", "property": "magnetic moments under pressure", "method": {"name": "r²SCAN, from cells of slightly less and more volume with the shape and atoms relaxed, at 0 K", "program": "dft", "known_error": "In our tests of r²SCAN on three strongly magnetic metals, the net moment's fall with pressure was within 12% of the measured one in two of them, but three times too small in YFe₂, and in 29 crystals whose d ln m/d ln V was 1 or more, another meta-GGA found no magnetic order in half, and typically differed by a factor of two in the rest."}, "caution": "The crystal's structure or ground state is in some doubt; see the notes after the results.", "structure": {"cell": {"a": 3.884, "c": 11.591}, "sites": [["Pd", "1a", 0, 0, 0], ["Pd", "2e", 0, 0.5, 0.5], ["Pd", "2g", 0, 0, 0.3378], ["Pd", "4i", 0, 0.5, 0.1753], ["Cu", "2h", 0.5, 0.5, 0.3372], ["Ag", "1c", 0.5, 0.5, 0]], "relaxed_in": "r²SCAN", "starting_structure": "a calculated one from the Alexandria database"}, "values": {"log_moment_slope_with_log_volume": null, "hydrostatic_bulk_modulus_GPa": 171}, "ground_state": {"method": "r²SCAN", "program": "dft", "energy_above_hull_meV_per_atom": 7, "magnetic_order": "ferromagnetic", "kind_of_order_is_decided_in_this_method": false}, "notes_on_the_results": {"notes": ["With 2% less and more volume (steps of 0.02 in ln V), and the shape and atoms relaxed, in the same magnetic order, the pressure changes by +3.62 and −3.24 GPa, which is a bulk modulus of 171 GPa. Each 1% of volume changes a by 0.33% and c by 0.34%.", "The moments are lost when squeezed, so no slope is given. From the squeezed cell to the stretched one, the integral of the spin density's size is 0.000, 0.067 and 0.101 μB per atom.", "The remaining notes are on the crystal's structure and ground state.", "DFT often gives a metal weak moments that the real one lacks, so this one's may not be real."]}, "run_times": {"this_property": ["r²SCAN relaxation in a fixed cell, 9 runs (12 atoms, 486 k-points, spin-polarised): from 14 s to 30 s (both of those: 1 step) on 16 vCPUs, summing to 3.2 min."]}}